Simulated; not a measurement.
{"formula": "Sr2FeTaO6", "space_group": "P2_1/c", "property": "effective masses", "method": {"name": "r²SCAN+U without spin–orbit coupling or phonons, as the bare bands' conductivity masses, averaged over each edge's carriers at 300 K", "program": "The DFT code and BoltzTraP2 26.3.1", "known_error": "We have no test on magnets or on bands as narrow as its electrons', whose masses depend strongly on the functional and the U, and whose real carriers often hop as small polarons."}, "notes": ["A carrier's mass is the harmonic mean over directions.", "The distance to the next band is the least at one k-point, among the states within 0.1 eV of the edge.", "Spin–orbit coupling on its heavy atoms can change the masses markedly.", "The moments are held in their order, which a real crystal may have lost at 300 K. Another order, even of nearly the same energy, can halve or double a heavy mass.", "These masses can depend strongly on the U, and with the same U two codes differed by a quarter in one of our tests. Real carriers in such a crystal may hop as small polarons, which are left out.", "The remaining notes are on the crystal's structure and ground state.", "In our tests on oxides, the gap in r²SCAN with a U missed measured ones by 0.5 eV on average, and was about as often too wide as too narrow.", "r²SCAN+U can choose the wrong magnetic order, or give one to a crystal that really has none."], "values": {"electron_mass_mₑ": 3.5, "electron_masses_by_direction_mₑ": {"along b": 2.0, "at 18° from the normal to the bc plane": 3.1, "at 18° from c": 21}, "electron_density_of_states_mass_mₑ": 7.0, "effective_density_of_conduction_states_at_300_K_per_cm3": 4.6e+20, "distance_to_the_next_conduction_band_of_its_spin_eV": 0.0, "hole_mass_mₑ": 1.6, "hole_masses_by_direction_mₑ": {"along b": 1.1, "at 9° from a": 1.3, "at 9° from the normal to the ab plane": 4.0}, "hole_density_of_states_mass_mₑ": 1.9, "effective_density_of_valence_states_at_300_K_per_cm3": 6.5e+19, "distance_to_the_next_valence_band_of_its_spin_eV": 0.0}, "structure": {"cell": {"a": 5.634, "b": 5.613, "c": 9.724, "beta": 125.41}, "sites": [["Sr", "4e", 0.2472, 0.009, 0.7497], ["Fe", "2a", 0, 0, 0], ["Ta", "2d", 0.5, 0, 0.5], ["O", "4e", 0.2137, 0.234, 0.4746], ["O", "4e", 0.241, 0.7383, 0.4745], ["O", "4e", 0.3015, 0.0035, 0.2525]], "relaxed_in": "r²SCAN+U (U = 2.5 eV on Fe)", "starting_structure": "a calculated one from the Materials Project"}, "ground_state": {"method": "r²SCAN+U", "program": "dft", "energy_above_hull_meV_per_atom": 0, "magnetic_order": "antiferromagnetic"}, "notes_on_the_results": {"notes": ["The magnetic cell is twice as large as the crystal's primitive cell. That folds the bands, so the next band can be the same one, brought from another wavevector."]}, "run_times": {"this_property": ["r²SCAN+U single point with band energies, 8 runs (40 atoms, 80 k-points, spin-polarised): from 37 s (bands at 8 k-points) to 5.1 min (bands at 269 k-points) on 16 vCPUs, summing to 19 min.", "BoltzTraP2, band interpolation and Boltzmann transport (40 atoms, 32 bands, 545 irreducible k-points): 36 s on 4 vCPUs (AMD EPYC).", "Together these used 5.2 vCPU-hours."]}}